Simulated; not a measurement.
{"formula": "Fr2TlSbI6", "space_group": "Fm-3m", "property": "refractive index and optical absorption", "method": {"name": "r²SCAN with spin–orbit coupling, by independent particles, with the shift that would give HSE06's gap without the coupling, and without excitons, local fields or phonons", "program": "dft", "known_error": "In our tests it missed 15 measured gaps of compounds of Tl, Pb or Bi by 0.4 eV on average, mostly too low, and eight refractive indices were 4% too high."}, "notes": ["Each transition is smeared by 0.1 eV, which limits how well an onset is placed.", "In our tests on five halides of Tl or Pb, HSE06's gap with the coupling was 0.4 to 1.0 eV narrower than the measured one.", "The remaining notes are on the crystal's structure and ground state.", "Nearly all the compounds of Fr from which the hull is built are copies of like elements' compounds, so a missing competing phase is likelier than usual.", "The ground state's two gaps alone don't show whether spin–orbit coupling has inverted the bands.", "Without spin–orbit coupling, the gap in r²SCAN+rVV10 of a halide of Tl or Pb is typically about 10% too narrow.", "With spin–orbit coupling a gap in r²SCAN+rVV10 is usually too narrow, unless the bands are inverted, so it needn't be nearer the real one than the gap without."], "caution": "Some of these results are doubtful; see the notes after them.", "structure": {"cell": {"a": 12.441}, "sites": [["Fr", "8c", 0.25, 0.25, 0.25], ["Tl", "4a", 0, 0, 0], ["Sb", "4b", 0.5, 0.5, 0.5], ["I", "24e", 0.2592, 0, 0]], "relaxed_in": "r²SCAN+rVV10", "starting_structure": "a guess, made by putting other elements into another crystal's structure, with its cell estimated from like compounds, by learned potentials and a fit to DFT's volumes"}, "values": {"refractive_index_at_long_wavelengths": 2.87, "electronic_permittivity": 8.24, "refractive_index_at_589_nm": 3.0, "abbe_number": null, "onset_of_direct_absorption_at_1_per_μm_eV": 0.55, "onset_above_band_gap_eV": 0.21, "onset_of_direct_absorption_at_10_per_μm_eV": 1.55, "direct_absorption_at_589_nm_per_μm": 21, "efficiency_of_an_ideal_solar_cell_0.5_μm_thick_by_direct_absorption_percent": 5.9}, "ground_state": {"method": "r²SCAN+rVV10", "program": "dft", "energy_above_hull_meV_per_atom": 36, "magnetic_order": "none"}, "notes_on_the_results": {"notes": ["Every transition is moved up by 0.16 eV, which without the coupling would make the least direct gap 0.98 eV, as in HSE06. The coupling narrows r²SCAN's least direct gap by 0.65 eV, to 0.18 eV, which the shift makes 0.34 eV. It narrows r²SCAN's band gap by 0.65 eV, and the same change turns the 0.98 eV in HSE06 into 0.34 eV.", "Up to 7 eV, the mean ε₂, smoothed by 0.1 eV, has a peak of 7.8 at 2.8 eV.", "Light of 589 nm lies above the direct gap, so the index there is the real part of a complex one, which we haven't tested and which can change fast with the wavelength. The index doesn't rise from 656 nm to 486, where it is 2.98 and 2.62, so it has no Abbe number.", "Sunlight (AM1.5G) offers 68.2 mA/cm² above the band gap of 0.34 eV, of which a film 500 nm thick on a mirror, with no reflection at its front, absorbs 61.4. With only the radiative loss of a perfect absorber with that gap, a film's efficiency would be 5.9%.", "Without the coupling, by the same functional and shift, absorption would reach 1 per μm at 1.04 eV, which is 0.06 eV above its band gap of 0.98 eV; at 589 nm the absorption would be 24 per μm and the index 3.14; a film's efficiency would be 29.4%."]}, "run_times": {"this_property": ["r²SCAN single point, 2 runs (10 atoms): 13 s (3×3×3 k-mesh) and 22 s (5×5×5 k-mesh) on 4 vCPUs (Intel Xeon).", "r²SCAN single point with band energies, 2 runs (10 atoms, 4×4×4 k-mesh): 24 s (bands at 2 k-points) and 40 s (bands at 20 k-points) on 4 vCPUs (Intel Xeon).", "HSE06 single point with band energies (10 atoms, 3×3×3 k-mesh, bands at 1 k-point): 15 s on 32 vCPUs (Intel Xeon).", "r²SCAN+SOC single point with band energies (10 atoms, 3×3×3 k-mesh, with a search for the band edges over many further k-points): 2.3 min on 16 vCPUs (Intel Xeon).", "r²SCAN+SOC ground state and band symmetries (10 atoms, 4×4×4 k-mesh): 2.0 min on 16 vCPUs (Intel Xeon).", "r²SCAN+SOC single point with independent-particle optics (10 atoms, 5×5×5 k-mesh, 20×20×20 k-mesh for the optics, 158 empty bands): 89 min on 32 vCPUs (Intel Xeon).", "r²SCAN single point with independent-particle optics (10 atoms, 5×5×5 k-mesh, 20×20×20 k-mesh for the optics, 79 empty bands): 7.0 min on 16 vCPUs (Intel Xeon).", "r²SCAN single point with independent-particle optics (10 atoms, 4×4×4 k-mesh, 79 empty bands, k·p interpolation between the k-points): 9.7 min on 4 vCPUs (Intel Xeon).", "Together these used 51 vCPU-hours."]}}